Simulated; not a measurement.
{"series": "Loss of NH2 from Sn(NH2)3Z as a radical, in the gas", "what_changes": "the ligand Z, which stays", "about": "These values are gathered from the members' own records, and the series may have further members that aren't given here. A pair of members is compared in the methods that have both. The methods disagree on it if two put it in opposite orders, each by more than any stated margin, and it's otherwise too close to tell if one is within that margin. Signs are counted likewise. A percentage is null where the mean size is within the margin. Agreement between methods doesn't show that they're right.", "quantities": [{"quantity": "the reaction's enthalpy at 298 K, in kJ/mol", "methods_and_checks": ["Single points, in Gaussian bases, on PBE0-D3(BJ) structures, with shared vibrational and spin–orbit terms. CCSD(T) is in a triple-zeta basis, with MP2's correction to quadruple zeta. A member may never have been made. The check that follows covers only the members that are marked as within it. On 36 measured main-group bond enthalpies (nearly all to H, halogens or alkyls, and none of them to Ga or In), ωB97M-V is off by a mean of 10 kJ/mol (3.1%), and passes the marks that were set beforehand."], "members": [{"member": "SnMe(NH2)3 (Z = Me)", "ωB97M-V": 312.2, "PBE0-D3(BJ)": 297.1, "r²SCAN-D4": 281.7, "ωB97M(2)": 319.3, "CCSD(T)": 314.5}, {"member": "SnCl(NH2)3 (Z = Cl)", "ωB97M-V": 306.1, "PBE0-D3(BJ)": 290.6, "r²SCAN-D4": 273.9, "ωB97M(2)": 313.4, "CCSD(T)": 307.8}, {"member": "Sn(NH2)4 (Z = NH2, amido)", "ωB97M-V": 307.3, "PBE0-D3(BJ)": 290.6, "r²SCAN-D4": 273.3, "ωB97M(2)": 314.6, "CCSD(T)": 310.2}, {"member": "Sn(NH2)3(NMe2) (Z = NMe2, dimethylamido)", "ωB97M-V": 302.1, "PBE0-D3(BJ)": 281.8, "r²SCAN-D4": 260.5, "ωB97M(2)": 308.0, "CCSD(T)": 303.4}], "agreement": {"margin": 4.0, "all methods": {"on_each_member's_sign": {"agree": 4, "disagree": 0}, "on_each_pair's_order": {"agree": 4, "disagree": 0, "too_close_to_tell": 2}}, "PBE0-D3(BJ) against ωB97M-V": {"on_each_member's_sign": {"agree": 4, "disagree": 0}, "on_each_pair's_order": {"agree": 4, "disagree": 0, "too_close_to_tell": 2}, "mean_difference": -16.9, "mean_absolute_difference_as_percent_of_the_mean_size": 5.5, "mean_absolute_difference_in_changes_between_members_as_percent_of_their_mean_size": 53.3}, "r²SCAN-D4 against ωB97M-V": {"on_each_member's_sign": {"agree": 4, "disagree": 0}, "on_each_pair's_order": {"agree": 4, "disagree": 0, "too_close_to_tell": 2}, "mean_difference": -34.6, "mean_absolute_difference_as_percent_of_the_mean_size": 11.3, "mean_absolute_difference_in_changes_between_members_as_percent_of_their_mean_size": 111.4}, "ωB97M(2) against ωB97M-V": {"on_each_member's_sign": {"agree": 4, "disagree": 0}, "on_each_pair's_order": {"agree": 4, "disagree": 0, "too_close_to_tell": 2}, "mean_difference": 6.9, "mean_absolute_difference_as_percent_of_the_mean_size": 2.2, "mean_absolute_difference_in_changes_between_members_as_percent_of_their_mean_size": 14.0}, "CCSD(T) against ωB97M-V": {"on_each_member's_sign": {"agree": 4, "disagree": 0}, "on_each_pair's_order": {"agree": 4, "disagree": 0, "too_close_to_tell": 2}, "mean_difference": 2.05, "mean_absolute_difference_as_percent_of_the_mean_size": 0.7, "mean_absolute_difference_in_changes_between_members_as_percent_of_their_mean_size": 17.1}}}, {"quantity": "the length of the bond that breaks, in Å", "methods_and_checks": ["Relaxed in PBE0-D3(BJ), in the DFT code. On 33 measured gas-phase bond lengths, PBE0-D3(BJ) is off by a mean of 0.009 Å (0.5%), and passes the marks that were set beforehand."], "members": [{"member": "SnMe(NH2)3 (Z = Me)", "PBE0-D3(BJ)": 2.032}, {"member": "SnCl(NH2)3 (Z = Cl)", "PBE0-D3(BJ)": 2.009}, {"member": "Sn(NH2)4 (Z = NH2, amido)", "PBE0-D3(BJ)": 2.022}, {"member": "Sn(NH2)3(NMe2) (Z = NMe2, dimethylamido)", "PBE0-D3(BJ)": 2.026}]}]}